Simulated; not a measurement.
{"formula": "Sr2Pd4ZnSb3", "space_group": "P-4m2", "property": "plasma frequency and Fermi velocity", "method": {"name": "r²SCAN", "program": "The DFT code and BoltzTraP2 26.3.1", "known_error": "In our tests on 28 metals, its plasma frequencies missed the measured ones by 13% in the median and were mostly too high, most of all in the magnets Fe and FeSn, at 1.7 and 2.6 times the measured."}, "notes": ["BoltzTraP2 interpolated the bands from 594 irreducible k-points. The sums over the Fermi surface are at 300 K, without spin–orbit coupling. The plasma frequency is Drude's, unscreened. All electrons are taken to have one mean free path λ, which isn't calculated. Correlations that make electrons heavier are left out."], "values": {"plasma_frequency_eV": 4.19, "rms_fermi_velocity_1e5_m_per_s": 5.99, "resistivity_times_mean_free_path_1e-16_ohm_m2": 17.7, "lowest_plasma_frequency_eV": 3.15, "highest_plasma_frequency_eV": 4.62, "resistivity_times_mean_free_path_along_best_axis_1e-16_ohm_m2": 14.5, "resistivity_times_mean_free_path_along_worst_axis_1e-16_ohm_m2": 32.5}, "structure": {"cell": {"a": 4.61, "c": 10.538}, "sites": [["Sr", "2g", 0, 0.5, 0.2466], ["Pd", "1a", 0, 0, 0], ["Pd", "1b", 0.5, 0.5, 0], ["Pd", "2g", 0, 0.5, 0.6176], ["Zn", "1c", 0.5, 0.5, 0.5], ["Sb", "1d", 0, 0, 0.5], ["Sb", "2g", 0, 0.5, 0.8686]], "relaxed_in": "r²SCAN", "starting_structure": "a calculated one from the Alexandria database"}, "ground_state": {"method": "r²SCAN", "program": "dft", "energy_above_hull_meV_per_atom": 20, "magnetic_order": "none"}, "notes_on_the_results": {"notes": ["The plasma frequency is 4.62 eV in the ab plane and 3.15 along c, with a root mean square of 4.19. On their own k-mesh, these sums have 0.42 states per eV and atom at the Fermi level.", "The resistivity times λ is 14.5 × 10⁻¹⁶ Ω m² in the ab plane and 32.5 along c, with a harmonic mean of 17.7."]}, "run_times": {"this_property": ["r²SCAN single point with band energies (10 atoms, 196 k-points, bands at 40 k-points): 32 s on 4 vCPUs (AMD EPYC).", "r²SCAN single point with band energies, 6 runs (10 atoms, 196 k-points): from 17 s (bands at 105 k-points) to 46 s (bands at 320 k-points) on 16 vCPUs (AMD EPYC), summing to 3.4 min.", "BoltzTraP2, band interpolation and Boltzmann transport, 4 runs (10 atoms, 7 bands): from 7 s (40 irreducible k-points) to 9 s (594 irreducible k-points) on 4 vCPUs (AMD EPYC), summing to 31 s.", "Together these used 58 vCPU-minutes."]}}